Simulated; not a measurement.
{"formula": "Rb2UCl5", "space_group": "Pnma", "property": "a calculation that gave no result", "of": {"calculation": "harmonic phonons", "settings": {"functional": "r2SCAN+U"}}, "method": {"name": "harmonic phonons, for the crystal as relaxed in r²SCAN+U (U = 1 eV on uranium)", "program": "dft"}, "notes": ["The remaining notes are on the crystal's structure and ground state.", "The ground state's moments on uranium are the spins alone, without the orbital moments that spin–orbit coupling brings. The real moments on uranium, and their order, may be quite different, or they may vanish.", "In our tests on UO₂, CeO₂ and CeF₃, the gap in r²SCAN+U was about 1 to 3 eV too narrow (against the measured gaps in Chen and Kaltsoyannis, J. Phys. Chem. C 126, 11426, 2022; Lukens et al., Chemical Science, 2023; and Itoh et al., Journal of Luminescence, 2009).", "With spin–orbit coupling a gap in r²SCAN+U is usually too narrow, so it needn't be nearer the real one than the gap without.", "r²SCAN+U can choose the wrong magnetic order, or give one to a crystal that really has none."], "caution": "The crystal's structure or ground state is in some doubt; see the notes after the results.", "structure": {"cell": {"a": 13.232, "b": 9.002, "c": 8.231}, "sites": [["Rb", "8d", 0.1711, 0.0058, 0.0532], ["U", "4c", 0.0039, 0.25, 0.5714], ["Cl", "4c", 0.0089, 0.25, 0.9142], ["Cl", "4c", 0.1781, 0.25, 0.3779], ["Cl", "4c", 0.2991, 0.25, 0.8399], ["Cl", "8d", 0.0763, 0.5419, 0.6614]], "relaxed_in": "r²SCAN+U (U = 1 eV on uranium)", "starting_structure": "a calculated one from the Materials Project"}, "ground_state": {"method": "r²SCAN+U", "program": "dft", "energy_above_hull_meV_per_atom": 0, "magnetic_order": "ferromagnetic", "kind_of_order_is_decided_in_this_method": false}, "notes_on_the_results": {"notes": ["It was stopped before it finished.", "The remaining notes are on the crystal's structure and ground state.", "The magnetic order is undecided, since the lowest states are too close to rank with confidence.", "The ground state's band edges weren't searched for again with spin–orbit coupling, so its gap with that may be too wide."]}, "run_times": {"this_calculation": ["r²SCAN+U single point, 29 runs (32 atoms, 32 k-points, spin-polarised): 2.2 to 75 min each on 16 vCPUs (AMD EPYC), summing to 26 h.", "r²SCAN+U single point, 50 runs (64 atoms, 16 k-points, spin-polarised): 45 min to 2.4 h each on 32 vCPUs, summing to 78 h.", "r²SCAN+U single point, with its SCF unconverged, 184 runs (64 atoms, 16 k-points, spin-polarised): 42 min to 2.5 h each on 16 vCPUs, summing to 262 h.", "PBEsol+U single point, 2 runs (32 atoms, 12 k-points, spin-polarised): 57 s to 2.0 min each on 4 vCPUs (AMD EPYC).", "PBEsol+U search for the lowest filling of the orbitals (32 atoms, 4 k-points, spin-polarised, light settings): 51 s on 4 vCPUs (AMD EPYC).", "PBEsol+U relaxation (32 atoms, 12 k-points, spin-polarised, 5 steps): 1.9 min on 16 vCPUs (AMD EPYC).", "Together these used 7110 vCPU-hours."]}}